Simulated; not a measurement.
{"formula": "CrMn4Rh10Ga5", "space_group": "R-3m", "property": "relaxed structure and formation energy", "method": {"name": "r²SCAN", "program": "dft", "known_error": "On magnetic metals in our tests, it missed measured formation enthalpies by 0.08 eV per atom and volumes by 2% on average. Its competing phases and elements may have used any of our builds. Put on one zero, their energies agreed within 0.13 meV per atom in nine of ten, but about one magnetic run in fifty ended in another state."}, "notes": ["A learned potential took the relaxation's first steps, and DFT finished it. No distortion of lower symmetry was looked for, except any that an order of spins or orbitals brings, so the crystal may be unstable against one.", "The hull is built from a list of measured and predicted phases of these elements, in the same method. Most of those were relaxed by a learned potential and then loosely by DFT, which in a few left the potential's cell as it was.", "In our tests the cohesive energies of 22 transition metals missed by 0.4 eV per atom on average, and a compound carries its elements' errors in proportion.", "The states at the Fermi level are averaged over about 0.1 eV.", "A label such as Mn1 counts that element's sites, in the structure's order.", "Our list of phases has no other structure of this formula, so none was compared.", "r²SCAN puts the magnetic metals Cr, Fe and Co too low in energy beside many of their compounds, so one that has been made can seem unstable, most of all where that element is among its competing phases. In our tests, the formation energies of CoSb, Co₂P, Zr₂Co, HfCo₂, FeGe, FeSi and Cr₃Si lay about 0.1 to 0.2 eV per atom above measured ones, but those of Pt's alloys with Cr or Fe (CrPt₃, FePt, FePt₃ and Fe₃Pt) lay about as far below.", "r²SCAN can give a metal moments that are too large, or that the real one lacks, and can choose the wrong order."], "caution": "Some of these results are doubtful; see the notes after them.", "values": {"formation_energy_eV_per_atom": -0.658, "energy_above_hull_meV_per_atom": 0, "cohesive_energy_eV_per_atom": 4.91, "band_gap_eV": 0.0, "states_at_fermi_level_per_eV_per_atom": 0.28, "unenhanced_sommerfeld_coefficient_mJ_per_K2_per_mol_of_atoms": 0.66, "density_g_per_cm3": 10.03, "volume_Å3_per_atom": 13.66, "magnetic_order": "antiferromagnetic", "kind_of_order_is_decided_in_this_method": false, "net_moment_μB_per_formula_unit": 0.0, "dimensions_of_bonding": 3, "is_polar": false, "nearest_neighbours_Å": {"Cr–Rh": 2.56, "Rh–Ga": 2.58, "Mn–Rh": 2.6}, "neighbours": {"Cr": "8 Rh (2 at 2.56 and 6 at 2.60 Å) and 6 Ga at 3.02 Å", "Mn1 and Mn2": "8 Rh at 2.60 to 2.64 Å and 6 Ga at 3.00 to 3.02 Å", "Rh1": "1 Cr at 2.56 Å, 4 Ga (3 at 2.59 and 1 at 2.66 Å), 3 Mn at 2.62 Å and 6 Rh (3 at 3.00 and 3 at 3.03 Å)", "Rh2, Rh3 and Rh5": "4 Ga at 2.58 to 2.63 Å, 4 Mn at 2.60 to 2.62 Å and 6 Rh at 2.99 to 3.03 Å", "Rh4": "4 Ga (1 at 2.59 and 3 at 2.63 Å), 3 Cr at 2.60 Å, 1 Mn at 2.64 Å and 6 Rh (3 at 2.97 and 3 at 3.00 Å)", "Ga1 and Ga2": "8 Rh at 2.60 to 2.66 Å and 6 Mn at 3.00 to 3.02 Å", "Ga3": "8 Rh (1 at 2.58, 4 at 2.59 and 3 at 2.63 Å), 3 Mn at 3.00 Å and 3 Cr at 3.02 Å"}, "lowest_mixture_of_other_formulas": [{"formula": "Rh2MnGa", "space_group": "Fm-3m", "share_of_atoms": 0.8, "formation_energy_eV_per_atom": -0.681, "structure_is_from": "the Materials Project"}, {"formula": "Rh2CrGa", "space_group": "Fm-3m", "share_of_atoms": 0.2, "formation_energy_eV_per_atom": -0.492, "structure_is_from": "the Materials Project"}], "energy_above_that_mixture_meV_per_atom": -15}, "structure": {"cell": {"a": 4.258, "c": 52.195}, "sites": [["Cr", "3a", 0, 0, 0], ["Mn", "6c", 0, 0, 0.2003], ["Mn", "6c", 0, 0, 0.4], ["Rh", "6c", 0, 0, 0.0491], ["Rh", "6c", 0, 0, 0.1504], ["Rh", "6c", 0, 0, 0.2502], ["Rh", "6c", 0, 0, 0.3493], ["Rh", "6c", 0, 0, 0.45], ["Ga", "3b", 0, 0, 0.5], ["Ga", "6c", 0, 0, 0.1], ["Ga", "6c", 0, 0, 0.2997]], "relaxed_in": "r²SCAN", "before_relaxation": {"source": "a guess, made by putting other elements into another crystal's structure, and relaxing or resizing it with learned potentials", "space_group": "R-3m", "cell": {"a": 4.26, "c": 52.193}, "sites": [["Cr", "3a", 0, 0, 0], ["Mn", "6c", 0, 0, 0.2], ["Mn", "6c", 0, 0, 0.3999], ["Rh", "6c", 0, 0, 0.0493], ["Rh", "6c", 0, 0, 0.15], ["Rh", "6c", 0, 0, 0.2502], ["Rh", "6c", 0, 0, 0.3494], ["Rh", "6c", 0, 0, 0.4498], ["Ga", "3b", 0, 0, 0.5], ["Ga", "6c", 0, 0, 0.1], ["Ga", "6c", 0, 0, 0.2998]]}}, "notes_on_the_results": {"notes": ["The formation energy is relative to antiferromagnetic bcc Cr, antiferromagnetic δ-Mn (lower in r²SCAN than its usual form), fcc Rh and α-Ga.", "The relaxed crystal is itself among the listed phases, one built by analogy with a form of CrMn₄Co₁₀Ga₅.", "The magnetic order is undecided, since the lowest states are too close to rank with confidence."]}, "run_times": {"relaxation_and_ground_state": ["The learned potential PET-OMat, first guess at the structure, which DFT may not use (20 atoms): 9 s on 4 vCPUs (AMD EPYC).", "r²SCAN single point (20 atoms, 49 k-points, spin-polarised): 21 s on 4 vCPUs (AMD EPYC).", "r²SCAN single point, 26 runs (spin-polarised): from 9 s (20 atoms, 128 k-points, light settings) to 69 s (40 atoms, 512 k-points) on 16 vCPUs, summing to 11 min.", "r²SCAN relaxation, 3 runs (spin-polarised): from 24 s (20 atoms, 169 k-points, 5 steps) to 77 s (20 atoms, 1,024 k-points, 4 steps) on 16 vCPUs (AMD EPYC), summing to 2.4 min.", "r²SCAN single point with band energies (40 atoms, 512 k-points, bands at 63 k-points, spin-polarised): 1.8 min on 16 vCPUs (AMD EPYC).", "Together these used 4.0 vCPU-hours."]}}